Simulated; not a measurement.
{"formula": "LaMg2InSi", "space_group": "I4mm", "property": "relaxed structure and formation energy", "method": {"name": "r²SCAN", "program": "dft", "known_error": "On alloys and other crystals with few anions or none in our tests, it missed measured formation enthalpies by 0.05 eV per atom and volumes by 1.5% on average. Its competing phases and elements may have used any of our builds. Put on one zero, their energies agreed within 0.13 meV per atom in nine of ten, but about one magnetic run in fifty ended in another state."}, "notes": ["A learned potential took the relaxation's first steps, and DFT finished it. No distortion of lower symmetry was looked for, except any that an order of spins or orbitals brings, so the crystal may be unstable against one.", "The hull is built from a list of measured and predicted phases of these elements, in the same method. Most of those were relaxed by a learned potential and then loosely by DFT, which in a few left the potential's cell as it was.", "The states at the Fermi level are averaged over about 0.1 eV.", "Our list of phases has no other structure of this formula, so none was compared."], "caution": "Some of these results are doubtful; see the notes after them.", "values": {"formation_energy_eV_per_atom": -0.45, "energy_above_hull_meV_per_atom": 43, "cohesive_energy_eV_per_atom": 3.33, "band_gap_eV": 0.0, "states_at_fermi_level_per_eV_per_atom": 0.45, "unenhanced_sommerfeld_coefficient_mJ_per_K2_per_mol_of_atoms": 1.07, "density_g_per_cm3": 4.57, "volume_Å3_per_atom": 24.01, "magnetic_order": "ferromagnetic", "kind_of_order_is_decided_in_this_method": false, "net_moment_μB_per_formula_unit": 0.31, "dimensions_of_bonding": 3, "is_polar": true, "nearest_neighbours_Å": {"In–Si": 2.62, "Mg–Si": 2.75, "La–Si": 3.37}, "neighbours": {"La": "4 Si at 3.37 Å, 4 In at 3.46 Å and 8 Mg (4 at 3.59 and 4 at 3.93 Å)", "Mg": "2 Si at 2.75 Å, 2 In at 2.87 Å, 4 Mg at 3.15 Å and 4 La (2 at 3.59 and 2 at 3.93 Å)", "In": "1 Si at 2.62 Å, 4 Mg at 2.87 Å and 4 La at 3.46 Å", "Si": "1 In at 2.62 Å, 4 Mg at 2.75 Å and 4 La at 3.37 Å"}, "lowest_mixture_of_other_formulas": [{"formula": "LaMg2In2", "space_group": "I4/mmm", "share_of_atoms": 0.5, "formation_energy_eV_per_atom": -0.46, "structure_is_from": "OQMD"}, {"formula": "LaMg2Si2", "space_group": "P4/mmm", "share_of_atoms": 0.5, "formation_energy_eV_per_atom": -0.527, "structure_is_from": "the Materials Project"}], "energy_above_that_mixture_meV_per_atom": 43}, "structure": {"cell": {"a": 4.454, "c": 12.101}, "sites": [["La", "2a", 0, 0, 0], ["Mg", "4b", 0, 0.5, 0.2326], ["In", "2a", 0, 0, 0.3819], ["Si", "2a", 0, 0, 0.5987]], "relaxed_in": "r²SCAN", "before_relaxation": {"source": "a calculated one from the Open Quantum Materials Database", "space_group": "I4mm", "cell": {"a": 4.432, "c": 12.216}, "sites": [["La", "2a", 0, 0, 0], ["Mg", "4b", 0, 0.5, 0.2301], ["In", "2a", 0, 0, 0.3808], ["Si", "2a", 0, 0, 0.5963]]}}, "notes_on_the_results": {"notes": ["The formation energy is relative to double hcp La, hcp Mg, tetragonal In and diamond Si.", "The magnetic order is undecided, since the lowest states are too close to rank with confidence. DFT often gives a metal weak moments that the real one lacks, so this one's may not be real."]}, "run_times": {"relaxation_and_ground_state": ["The learned potential PET-MAD, first guess at the structure, which DFT may not use (5 atoms): 12 s on 4 vCPUs (AMD EPYC).", "r²SCAN single point, 9 runs: from 4 s (5 atoms, 256 k-points, light settings) to 25 s (5 atoms, 800 k-points, spin-polarised) on 4 vCPUs (AMD EPYC), summing to 97 s.", "r²SCAN single point (10 atoms, 144 k-points, spin-polarised, light settings): 11 s on 16 vCPUs (AMD EPYC).", "r²SCAN relaxation (5 atoms, 400 k-points, 6 steps): 10 s on 4 vCPUs (AMD EPYC).", "r²SCAN single point with band energies (5 atoms, 800 k-points, bands at 172 k-points, spin-polarised): 18 s on 16 vCPUs (AMD EPYC).", "Together these used 16 vCPU-minutes."]}}